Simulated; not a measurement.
{"formula": "KLaF4", "space_group": "Pnma", "property": "orbital make-up of the electronic states", "method": {"name": "r²SCAN, with Löwdin's projections of the states", "program": "our DFT code", "known_error": "In our tests on 61 crystals, our DFT code and VASP agreed within 0.05 eV on a centre and 1 point on a share nine times in ten, but another choice of orbitals often changes a share by 10 to 60% of itself, and typically moves a centre by 0.1 eV, or by 0.3 for an early metal's d and 0.7 for a metal's p."}, "notes": ["Our DFT code projects the states on free atoms' orbitals, made orthogonal by Löwdin's method, and our own script averages over energy, so counts and shares are approximate.", "A shell's centre is the mean energy of the middle 80% of its filled states, over all its element's atoms, and its marks are the means around their 10% and 90% points. Its count includes its share of the bonds, so a formally empty shell has one too.", "What a shell has below the lowest energy that is counted, as in the 2s bands of N, O and F, is left out, so its count can be short.", "Energies are from the valence-band top, and states are counted down to −12 eV, or −17 for K 3p. A shell may have gaps between its marks, so its centre is a mean and needn't be a level. Weight in a distant band can pull a mark far out, and the centre too.", "The shares of the highest filled and the lowest empty state are means over any states that are degenerate with them. Those within 0.3 eV can differ, since a flatter band nearby can outweigh that state.", "The rest of the states lies in shells that aren't named, such as most elements' outer s, or in no orbital, as between the atoms. Most metals' empty p shells aren't projected on, so their neighbours' counts and shares take in part of that weight.", "The d shell of La is wide enough to take in part of the neighbours' states, so its weight in the filled states can be too high.", "The f shell of La is empty in the free atom, so its count is mixed in from other states, and its weight in the filled states depends much on the projection.", "r²SCAN puts the empty f levels of La too low, so their share of the lowest empty states can be too high.", "The remaining notes are on the crystal's structure and ground state.", "The gap of a halide in r²SCAN is typically 25 to 35% too narrow, by our tests."], "values": {"filled_shells": {"K 3p": {"electrons_per_atom": 6.0, "centre_eV": -9.16, "lower_mark_eV": -9.3, "upper_mark_eV": -9.0}, "La 5d": {"electrons_per_atom": 0.9, "centre_eV": -1.88, "lower_mark_eV": -2.5, "upper_mark_eV": -0.8}, "La 4f": {"electrons_per_atom": 0.2, "centre_eV": -1.14, "lower_mark_eV": -2.0, "upper_mark_eV": -0.3}, "F 2p": {"electrons_per_atom": 5.6, "centre_eV": -1.01, "lower_mark_eV": -2.2, "upper_mark_eV": -0.2}}, "shares_within_0.3_eV_of_the_valence_band_top_percent": {"F 2p": 97, "La 5d": 1, "the rest": 2}, "shares_within_0.3_eV_of_the_conduction_band_bottom_percent": {"La 4f": 97, "La 5d": 2, "F 2p": 1}, "shares_of_the_highest_filled_state_percent": {"F 2p": 98, "the rest": 2}, "shares_of_the_lowest_empty_state_percent": {"La 4f": 98, "F 2p": 1, "La 5d": 1}}, "structure": {"cell": {"a": 6.315, "b": 3.841, "c": 15.616}, "sites": [["K", "4c", 0.2223, 0.25, 0.2022], ["La", "4c", 0.2516, 0.25, 0.9373], ["F", "4c", 0.0053, 0.25, 0.06], ["F", "4c", 0.0872, 0.25, 0.8029], ["F", "4c", 0.1021, 0.25, 0.3632], ["F", "4c", 0.1379, 0.25, 0.5372]], "relaxed_in": "r²SCAN", "starting_structure": "a calculated one from the Materials Project"}, "ground_state": {"method": "r²SCAN", "program": "our DFT code", "energy_above_hull_meV_per_atom": 0, "magnetic_order": "none"}, "notes_on_the_results": {"notes": ["The highest energy at which K 3p holds most of the states is −8.93 eV, and the next band begins 6.25 eV above that."]}, "run_times": {"this_property": ["Our DFT code, r²SCAN single point with density of states (24 atoms, 84 k-points, 540-point k-mesh for the density of states): 49 s on 16 vCPUs (Intel Xeon)."]}}